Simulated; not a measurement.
{"formula": "LaCuOS", "space_group": "P4/nmm", "property": "the gap in a hybrid made for molecules, with unscreened exchange at long range", "method": {"name": "a long-range corrected hybrid, starting from the crystal as relaxed in r²SCAN", "program": "dft", "settings": {"hybrid": "CAM-B3LYP"}, "run_in": "CAM-B3LYP", "as_run": ["The DFT code calculated the crystal as relaxed in r²SCAN, with no atom moved, in CAM-B3LYP, which has 19% exact exchange at short range and 65% at long range, with parameters fitted to molecules."], "in_general": "CAM-B3LYP (Yanai et al., 2004) and LC-ωPBE (Vydrov and Scuseria, 2006) lack a crystal's screening. Spin–orbit coupling and zero-point motion are left out. Allowing for those, in our tests CAM-B3LYP's gaps were 1 to 3 eV too wide in semiconductors and main-group oxides, and LC-ωPBE's 4 to 5, reaching 5 and 7 with partly filled d shells. CAM-B3LYP was within about 1 eV in alkali halides and alkaline-earth fluorides. The DFT code gives the levels and the moments. Our own scripts find the band edges, taking levels between the k-mesh's points from a like hybrid of shorter range."}, "notes": ["The DFT code calculated the crystal as relaxed in r²SCAN, with no atom moved, in CAM-B3LYP, which has 19% exact exchange at short range and 65% at long range, with parameters fitted to molecules."], "structure": {"origin_choice": 2, "cell": {"a": 3.98, "c": 8.536}, "sites": [["La", "2c", 0.25, 0.25, 0.3515], ["Cu", "2a", 0.75, 0.25, 0], ["O", "2b", 0.75, 0.25, 0.5], ["S", "2c", 0.25, 0.25, 0.8419]], "relaxed_in": "r²SCAN", "starting_structure": "a measured one from the Crystallography Open Database"}, "values": {"band_gap_by_CAM-B3LYP_in_eV": 5.81}, "notes_on_the_results": {"notes": ["Band gap (CAM-B3LYP): 5.81 eV, direct, at Γ. r²SCAN's own gap is 1.93 eV, and direct."]}, "run_times": {"this_calculation": ["CAM-B3LYP single point (8 atoms, 64 k-points): 15 s on 16 vCPUs (AMD EPYC)."]}}